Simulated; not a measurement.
{"formula": "Tl2LaHoS4", "space_group": "P2/m", "property": "relaxed structure and formation energy", "method": {"name": "r²SCAN+rVV10", "program": "our DFT code"}, "notes": ["A learned potential took the relaxation's first steps, and DFT finished it. No distortion of lower symmetry was looked for, except any that an order of spins or orbitals brings, so the crystal may be unstable against one.", "The values with spin–orbit coupling rest on a further run, with no atom moved. All the others leave it out. In our tests on six compounds, our DFT code and VASP differed by 0.01 eV per atom on average in the coupling's effect on the formation energy.", "The hull is built from a list of measured and predicted phases of these elements, in the same method. Most of those were relaxed by a learned potential and then loosely by DFT, which in a few left the potential's cell as it was.", "A label such as Tl1 counts that element's sites, in the structure's order.", "Our list of phases has no other structure of this formula, so none was compared.", "Ho is calculated as trivalent, with its 4f electrons held in the core, so their moment and levels are left out. Its PAW file is pslibrary's, regenerated with an added f projector that was set by agreement with VASP.", "Holding 4f in the core leaves false steps in formation energy from one lanthanide to the next. The energy above the hull mostly cancels these steps. A frozen 4f shell overstates the lanthanides' contraction. In our r²SCAN tests against measured cells, insulators' volumes were typically 2% too large with Pr or Nd and 1 to 2% too small with Dy to Tm, against 0.5% too large with Y, La or Lu.", "The gap in r²SCAN+rVV10 is typically 20 to 30% too narrow, by our tests.", "With spin–orbit coupling a gap in r²SCAN+rVV10 is usually too narrow, so it needn't be nearer the real one than the gap without.", "Its values with spin–orbit coupling are our DFT code's without it, plus the changes that VASP finds in r²SCAN, since our DFT code can't add it with our PAW files that hold 4f electrons in the core."], "values": {"formation_energy_eV_per_atom": -1.725, "energy_above_hull_meV_per_atom": 20, "band_gap_eV": 1.82, "gap_is_direct": false, "least_direct_gap_eV": 2.09, "density_g_per_cm3": 6.44, "volume_Å3_per_atom": 27.11, "magnetic_order_without_4f_moments": "none", "formation_energy_with_spin_orbit_eV_per_atom": -1.691, "band_gap_with_spin_orbit_eV": 1.69, "least_direct_gap_with_spin_orbit_eV": 2.09, "dimensions_of_bonding": 3, "is_polar": false, "nearest_neighbours_Å": {"Ho–S": 2.74, "La–S": 2.86, "Tl–S": 3.18}, "neighbours": {"Tl1": "6 S (4 at 3.28 and 2 at 3.30 Å) [TlS₆ octahedron, angles 77 to 103°]", "Tl2": "6 S (2 at 3.18 and 4 at 3.19 Å) [TlS₆ octahedron, angles 77 to 103°]", "La": "6 S (4 at 2.86 and 2 at 2.88 Å) [LaS₆ octahedron, angles 84 to 96°]", "Ho": "6 S (2 at 2.74 and 4 at 2.76 Å) [HoS₆ octahedron, angles 84 to 96°]", "S1": "1 Ho at 2.74 Å, 2 La at 2.86 Å and 3 Tl (2 at 3.19 and 1 at 3.30 Å)", "S2": "2 Ho at 2.76 Å, 1 La at 2.88 Å and 3 Tl (1 at 3.18 and 2 at 3.28 Å)"}, "lowest_mixture_of_other_formulas": [{"formula": "Tl3HoS3", "space_group": "P2_1/m", "share_of_atoms": 0.35, "formation_energy_eV_per_atom": -1.181, "structure_is_from": "Alexandria"}, {"formula": "TlLa5S8", "space_group": "I-4", "share_of_atoms": 0.35, "formation_energy_eV_per_atom": -2.313, "structure_is_from": "the Materials Project"}, {"formula": "TlHoS2", "space_group": "R-3m", "share_of_atoms": 0.3, "formation_energy_eV_per_atom": -1.741, "structure_is_from": "the Materials Project"}], "energy_above_that_mixture_meV_per_atom": 20}, "structure": {"cell": {"a": 7.127, "b": 4.103, "c": 7.782, "beta": 107.66}, "sites": [["Tl", "1a", 0, 0, 0], ["Tl", "1e", 0.5, 0.5, 0], ["La", "1f", 0, 0.5, 0.5], ["Ho", "1g", 0.5, 0, 0.5], ["S", "2m", 0.2493, 0, 0.7059], ["S", "2n", 0.279, 0.5, 0.2991]], "relaxed_in": "r²SCAN+rVV10", "before_relaxation": {"source": "a calculated one from the Alexandria database", "space_group": "P2/m", "cell": {"a": 7.192, "b": 4.147, "c": 7.854, "beta": 107.69}, "sites": [["Tl", "1a", 0, 0, 0], ["Tl", "1e", 0.5, 0.5, 0], ["La", "1f", 0, 0.5, 0.5], ["Ho", "1g", 0.5, 0, 0.5], ["S", "2m", 0.2471, 0, 0.7026], ["S", "2n", 0.2789, 0.5, 0.3016]]}}, "notes_on_the_results": {"notes": ["Through its 6 S, Tl1 shares edges with 6 Tl, 4 La and 2 Ho, and corners with 6 Ho. Through its 6 S, Tl2 shares edges with 6 Tl, 2 La and 4 Ho, and corners with 6 La. Through its 6 S, La shares edges with 6 Tl, 2 La and 4 Ho, and corners with 6 Tl. Through its 6 S, Ho shares edges with 6 Tl, 4 La and 2 Ho, and corners with 6 Tl.", "The formation energy is relative to hcp Tl, double hcp La, hcp Ho (taken without spin, though weak 5d moments would lower that metal by about 20 meV per atom in r²SCAN with 4f frozen) and orthorhombic S₈.", "No moments survive from a start with parallel spins.", "The band gap is indirect, from the zone-boundary point k = (0, 0, 0.5) to a point near k = (0.5, 0.46, −0.5). The least direct gap lies at the zone-boundary point k = (0, 0, 0.5). Here k is in the reciprocal axes of the conventional cell.", "In VASP's r²SCAN, the gap with spin–orbit coupling is 1.75 eV, against 1.87 eV without it. Its band edges weren't searched for again with spin–orbit coupling, so its gap with that may be too wide."], "on_the_method": {"known_error": "On compounds with a large volume per atom in our tests, it missed measured formation enthalpies by 0.06 eV per atom and volumes by 1.7% on average. Its competing phases and elements may have used any of our builds. Put on one zero, their energies agreed within 0.13 meV per atom in nine of ten, but about one magnetic run in fifty ended in another state."}}, "run_times": {"relaxation_and_ground_state": ["The learned potential PET-OMat, first guess at the structure, which DFT may not use (8 atoms): 10 s on 4 vCPUs (AMD EPYC).", "Our DFT code, r²SCAN+rVV10 single point (8 atoms, 48 k-points, spin-polarised): 18 s on 4 vCPUs (Intel Xeon).", "Our DFT code, r²SCAN+rVV10 relaxation (8 atoms, 48 k-points, 5 steps): 16 s on 4 vCPUs (Intel Xeon).", "Our DFT code, r²SCAN+rVV10 relaxation (8 atoms, 168 k-points, 3 steps): 15 s on 16 vCPUs (Intel Xeon).", "Our DFT code, r²SCAN+rVV10 single point with band energies (8 atoms, 48 k-points, bands at 113 k-points): 6 s on 16 vCPUs (Intel Xeon).", "Our DFT code, r²SCAN+rVV10 single point with band energies, 2 runs (8 atoms, 48 k-points): 11 s (bands at 8 k-points) and 14 s (bands at 30 k-points) on 4 vCPUs (Intel Xeon)."]}}